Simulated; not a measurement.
{"material": "amorphous Si₇₀Y₃₀ oxide", "family": "silicate glasses and oxynitrides", "design": {"base": "Si", "second": "Y", "second_percent": 30, "third": null, "third_percent": 0, "fourth": null, "fourth_percent": 0, "nitrogen": 0}, "nominal_atomic_percent": {"O": 64.91, "Si": 24.56, "Y": 10.53}, "method": "One cell of this glass, which learned potentials quenched from the melt and DFT then relaxed. One cell's values scatter about the glass's. Springs kept the hot anions from pairing. So fast a quench leaves more disorder than a real glass has, and the composition may really crystallise or unmix. VASP then calculated the cells in r²SCAN+rVV10 at one k-point, without spin. A cell counts as relaxed if no force is over 0.15 eV/Å. A learned potential proposes how the ions follow a strain or a field, and directions in which it slides are pinned. That can leave one cell's modulus a fifth too high. The moduli are Voigt's averages, an upper bound. Neighbours are counted within 1.32 times the cation's usual distance to its three nearest anions, and their means are over the cations. The mean bond length averages each kind of bond's median. The formation energy is from the elements' crystals and molecules, whose runs had their own cutoff and k-meshes, with no correction. The electrons' responses are plain r²SCAN's. The spectrum is of independent electrons on a finer mesh, with the empty bands raised by HSE06's shift. Tauc's line is fitted where α is 30,000 to 200,000 per cm, and no gap is given where it ends well below the cells' lowest transitions. The index is at 633 nm, from ε∞ in a finite field, with that spectrum's dispersion.", "check_against_measurements": {"summary": "Against measurements on dense films and bulk glasses of oxides and oxynitrides, this method's mean error, and its root-mean-square error in a change, were: density 1% low and 5% (45 cases); Young's modulus 18% low and 21% (29 cases); index 1% high and 3% (34 cases); dielectric constant κ 3% low and 37% (76 cases); Tauc gap 13% low and 23% (31 cases, and 1 with no value). Over amorphous materials of all sorts, they were 1% high and 2% for 50 bond lengths, and 1% high and 13% for 53 coordination numbers. No formation energy or thermal conductivity was compared.", "properties": {"density": {"bar": "met", "least_change_taken_as_resolved": "12%"}, "Young's modulus": {"bar": "missed, with an error in a change of 21% (23% among films), against a bar of 11% and 64% for predicting no change", "least_change_taken_as_resolved": "26%"}, "refractive index": {"bar": "missed, with an error in a change of 4.1% among films, against a bar of 3.5% and 19% for predicting no change", "least_change_taken_as_resolved": "7%"}, "dielectric constant κ": {"bar": "missed, with an error in a change of 37% (45% among films), against a bar of 15% and 90% for predicting no change", "least_change_taken_as_resolved": "45%"}, "Tauc gap": {"bar": "missed, with an error in a change of 23%, against a bar of 9% and 39% for predicting no change", "least_change_taken_as_resolved": "26%"}, "mean bond length": {"bar": "missed, with an error in a change of 2.7% among films, against a bar of 2% and 22% for predicting no change", "least_change_taken_as_resolved": "4%"}, "mean coordination number": {"bar": "missed, with an error in a change of 13% (15% among films), against a bar of 10% and 69% for predicting no change", "least_change_taken_as_resolved": "17%"}}}, "atoms_in_the_cell": {"O": 63, "Si": 24, "Y": 10}, "density_g_per_cm3": 3.163, "youngs_modulus_gpa": 71.193, "mean_coordination": 4.618, "mean_bond_length_angstrom": 1.885, "formation_energy_ev_per_atom": -3.198, "static_dielectric_constant": 7.759, "refractive_index": 1.629, "tauc_gap_ev": 6.758, "bulk_modulus_gpa": 57.928, "shear_modulus_gpa": 27.484, "electronic_dielectric_constant": 2.613, "hse06_gap_between_levels_at_gamma_ev": 5.707, "failures": [], "structure_from_the_learned_potential": {"cubic_cell_side_angstrom": 11.052, "positions_angstrom": {"O": [[5.579, 10.14, 3.839], [3.177, 9.173, 5.346], [4.768, 1.862, 10.489], [1.746, 7.832, 0.68], [8.501, 3.28, 7.066], [10.092, 0.821, 3.834], [3.229, 1.271, 1.45], [6.521, 5.947, 3.382], [2.572, 4.04, 0.721], [2.131, 7.58, 3.576], [4.939, 3.204, 1.638], [10.384, 7.109, 4.983], [7.014, 5.947, 7.626], [5.293, 0.289, 8.525], [10.462, 3.987, 5.374], [8.092, 3.923, 2.577], [7.722, 7.701, 4.868], [6.264, 8.52, 9.774], [9.643, 5.686, 7.435], [4.499, 7.057, 4.753], [6.475, 9.383, 6.549], [8.649, 8.191, 7.269], [3.425, 9.659, 1.816], [4.194, 5.054, 7.338], [3.613, 1.293, 4.54], [9.92, 9.332, 3.049], [8.299, 5.3, 5.301], [0.606, 3.223, 10.139], [8.502, 6.789, 9.559], [2.479, 4.972, 9.285], [7.364, 6.061, 0.896], [8.752, 10.081, 5.299], [2.663, 3.364, 5.889], [0.991, 10.753, 5.121], [3.559, 9.253, 9.896], [10.869, 0.001, 8.88], [6.843, 1.141, 6.496], [6.565, 2.67, 8.701], [3.022, 3.717, 3.315], [5.781, 0.583, 1.533], [7.873, 0.031, 2.937], [0.606, 5.679, 10.917], [8.479, 0.965, 8.487], [2.23, 6.732, 6.111], [2.844, 10.949, 7.136], [10.294, 7.745, 0.633], [4.332, 7.784, 0.438], [5.316, 3.572, 5.7], [1.88, 10.331, 0.148], [1.198, 11.026, 2.555], [8.642, 10.105, 10.119], [10.676, 3.183, 1.481], [0.67, 7.866, 9.284], [6.677, 9.048, 1.728], [9.825, 1.361, 10.856], [4.055, 2.503, 7.936], [5.107, 4.789, 9.893], [1.142, 2.18, 4.065], [4.107, 5.732, 2.052], [9.064, 6.327, 2.934], [9.02, 3.779, 10.416], [1.051, 9.118, 7.005], [4.199, 7.022, 8.87]], "Si": [[8.924, 6.639, 4.532], [9.124, 10.504, 3.757], [7.663, 5.431, 2.365], [3.671, 4.237, 1.92], [5.131, 1.831, 8.937], [4.055, 3.552, 6.688], [10.256, 2.944, 11.0], [2.982, 8.877, 0.418], [4.74, 8.082, 9.931], [9.314, 4.457, 6.33], [7.601, 2.031, 7.564], [2.721, 2.617, 4.438], [0.5, 7.282, 10.77], [2.027, 10.033, 6.111], [9.543, 0.347, 9.649], [4.747, 1.723, 1.043], [1.602, 4.433, 10.559], [4.016, 5.402, 8.932], [6.409, 10.47, 2.512], [7.869, 8.899, 5.943], [2.43, 10.961, 1.547], [0.681, 0.652, 3.908], [2.967, 7.544, 4.952], [8.374, 6.705, 7.976]], "Y": [[5.938, 5.619, 5.606], [4.969, 0.056, 5.731], [7.013, 10.173, 8.53], [0.471, 7.086, 7.085], [9.901, 3.125, 3.375], [8.155, 8.212, 0.232], [1.648, 10.124, 8.914], [7.254, 4.834, 10.005], [0.157, 7.684, 2.772], [5.059, 7.489, 2.615]]}}, "structure_relaxed_by_dft": {"cubic_cell_side_angstrom": 11.052, "positions_angstrom": {"O": [[5.576, 10.216, 3.84], [3.163, 9.184, 5.33], [4.676, 1.856, 10.461], [1.758, 7.805, 0.674], [8.495, 3.322, 7.152], [10.101, 0.801, 3.819], [3.226, 1.246, 1.479], [6.538, 5.958, 3.385], [2.581, 4.036, 0.718], [2.125, 7.585, 3.563], [4.943, 3.181, 1.623], [10.382, 7.111, 4.977], [7.009, 5.992, 7.601], [5.339, 0.276, 8.528], [10.432, 3.933, 5.386], [8.046, 3.898, 2.542], [7.723, 7.701, 4.858], [6.27, 8.498, 9.775], [9.639, 5.718, 7.42], [4.506, 7.077, 4.732], [6.468, 9.411, 6.524], [8.631, 8.227, 7.263], [3.446, 9.628, 1.835], [4.21, 5.043, 7.335], [3.58, 1.304, 4.556], [9.853, 9.318, 2.989], [8.302, 5.292, 5.301], [0.606, 3.192, 10.161], [8.512, 6.813, 9.556], [2.488, 4.933, 9.273], [7.366, 6.071, 0.887], [8.747, 10.09, 5.267], [2.656, 3.392, 5.878], [0.991, 10.798, 5.168], [3.57, 9.256, 9.903], [10.868, 11.036, 8.952], [6.877, 1.182, 6.49], [6.564, 2.665, 8.739], [3.031, 3.73, 3.303], [5.786, 0.572, 1.465], [7.864, 0.079, 2.916], [0.61, 5.655, 10.897], [8.482, 0.957, 8.519], [2.244, 6.739, 6.107], [2.864, 10.931, 7.168], [10.305, 7.725, 0.633], [4.335, 7.763, 0.428], [5.321, 3.583, 5.662], [1.886, 10.302, 0.179], [1.215, 10.975, 2.601], [8.625, 10.102, 10.159], [10.667, 3.215, 1.512], [0.683, 7.856, 9.283], [6.671, 9.058, 1.744], [9.788, 1.372, 10.908], [4.087, 2.476, 7.882], [5.118, 4.809, 9.895], [1.133, 2.194, 4.042], [4.164, 5.716, 2.028], [9.069, 6.294, 2.929], [9.033, 3.8, 10.419], [1.049, 9.116, 7.003], [4.164, 7.023, 8.862]], "Si": [[8.923, 6.629, 4.524], [9.108, 10.513, 3.722], [7.659, 5.425, 2.353], [3.691, 4.23, 1.905], [5.131, 1.818, 8.93], [4.063, 3.555, 6.66], [10.251, 2.952, 11.027], [2.99, 8.86, 0.424], [4.74, 8.071, 9.923], [9.306, 4.454, 6.349], [7.615, 2.036, 7.603], [2.703, 2.638, 4.427], [0.51, 7.259, 10.767], [2.036, 10.043, 6.124], [9.53, 0.347, 9.701], [4.726, 1.707, 1.017], [1.608, 4.409, 10.553], [4.016, 5.396, 8.924], [6.402, 10.497, 2.497], [7.859, 8.915, 5.919], [2.441, 10.927, 1.583], [0.69, 0.657, 3.924], [2.968, 7.558, 4.939], [8.372, 6.735, 7.974]], "Y": [[5.942, 5.631, 5.584], [4.981, 0.104, 5.741], [7.043, 10.133, 8.533], [0.488, 7.085, 7.089], [9.829, 3.097, 3.38], [8.172, 8.21, 0.266], [1.642, 10.104, 8.928], [7.268, 4.845, 10.013], [0.16, 7.708, 2.76], [5.077, 7.49, 2.601]]}}, "run_times": ["melt and quench on the learned potential PET-MAD-S 1.6 (with VASP's single points, to correct its pressure), 6 runs (97 to 102 atoms): 4,743 to 5,230 s each on 4 vCPUs (Intel Xeon).", "r²SCAN+rVV10 relaxation in VASP, 6 runs (97 to 102 atoms): 243 to 2,126 s each on 16 vCPUs (AMD EPYC, Intel Xeon).", "r²SCAN response to a field in VASP, 4 runs (97 atoms): 1,124 to 2,224 s each on 16 vCPUs (AMD EPYC).", "r²SCAN+rVV10 force constants in VASP, 4 runs (97 atoms): 371 to 760 s each on 16 vCPUs (AMD EPYC, Intel Xeon).", "r²SCAN+rVV10 elastic constants in VASP, 5 runs (97 to 102 atoms): 718 to 1,351 s each on 16 vCPUs (AMD EPYC).", "HSE06 levels in VASP, 4 runs (97 atoms): 129 to 435 s each on 16 vCPUs (AMD EPYC, Intel Xeon).", "r²SCAN optical spectrum in VASP, 4 runs (97 atoms): 457 to 766 s each on 16 vCPUs (AMD EPYC, Intel Xeon).", "r²SCAN response to a field in VASP (again, by damped steps, as the Born charges had missed their sum rule) (97 atoms): 3,181 s on 16 vCPUs (AMD EPYC).", "r²SCAN+rVV10 elastic constants in VASP, with no result: 1,025 s on 16 vCPUs (Intel Xeon)."]}